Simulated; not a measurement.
{"formula": "TiNiRhIn", "space_group": "F-43m", "property": "optical response and colour of a metal", "method": {"name": "r²SCAN", "program": "dft", "known_error": "In our tests on 21 metals, its reflectance near 633 nm missed the measured one by 4 percentage points in the median, but by 19 to 28 in copper, TiN and AuAl₂, and in an earlier test by 38 in VN."}, "notes": ["The spectrum is that of independent particles, without local fields or spin–orbit coupling. The free electrons' damping isn't calculated, but taken as 0.1 eV. The transitions between bands are smeared by 0.1 eV, and their lifetimes, which would smooth peaks and dips, are left out.", "A reflectance is a flat surface's at normal incidence, and the colour is that of its mirror reflection in daylight. They and ε are means over polarisations. The film is free-standing and has that mean ε, and the sunlight is AM1.5G. The sphere is far smaller than the wavelength, and a value for a range is a mean over photon energy. The dip is the lowest clear local minimum from 390 to 750 nm, and its place is only rough.", "These are the figures of the magnetic order that is given, and can change much with that order. The plasma energy and colour can be far off if the moments are false. Its magnetic order, with its orbitals, has less symmetry than the structure, and so adds to any difference between polarisations. Domains, or warmth, would average that part out.", "The lowest plasmon is taken as the first energy at which ε₁ rises through zero with an ε₂ under 2, or under 5 if that zero is sharp. The strongest peak of energy loss can lie far higher. Over 8 eV ε₁ often grazes zero, so the plasmon can be many eV wide, and another zero could have counted. Its energy hasn't been tested against measurement.", "The remaining notes are on the crystal's structure and ground state.", "r²SCAN can give a metal moments that are too large, or that the real one lacks, and can choose the wrong order."], "structure": {"cell": {"a": 6.198}, "sites": [["Ti", "4a", 0, 0, 0], ["Ni", "4c", 0.25, 0.25, 0.25], ["Rh", "4d", 0.75, 0.75, 0.75], ["In", "4b", 0.5, 0.5, 0.5]], "relaxed_in": "r²SCAN", "starting_structure": "a calculated one from the Open Quantum Materials Database"}, "values": {"unscreened_plasma_energy_of_free_electrons_eV": 1.56, "least_unscreened_plasma_energy_over_polarisations_eV": 1.44, "polarisation_of_plasmon_and_onset": "in the direction in which the crystal conducts best", "lowest_plasmon_eV": 13.85, "interband_onset_eV": null, "reflectance_percent": {"450 nm": 53, "550 nm": 44, "633 nm": 50, "650 nm": 51}, "permittivity_at_633_nm": {"ε1": 5.1, "ε2": 20}, "dip_in_reflectance": {"wavelength_nm": 560, "reflectance_percent": 43}, "interband_ε2": {"0.5 eV": 133, "0.75 eV": 50, "1 eV": 24, "1.25 eV": 14, "1.5 eV": 25, "2 eV": 19, "3 eV": 21, "5 eV": 7.2}, "colour_CIELAB": {"L*": 74, "a*": 4, "b*": -6, "C*": 7}, "sunlight_absorbed_by_an_opaque_piece_percent": 46, "daylight_through_a_10_nm_film_percent": 25, "absorption_of_a_small_sphere_in_water_um2_per_um3": {"400 to 700 nm": 10, "700 to 1350 nm": 5.1}, "mean_interband_ε2_from_800_to_2500_nm": 39}, "ground_state": {"method": "r²SCAN", "program": "dft", "energy_above_hull_meV_per_atom": 67, "magnetic_order": "antiferromagnetic"}, "notes_on_the_results": {"notes": ["The free electrons' plasma energy is 1.56 eV (1.6 at 39° from c, 1.6 at 37° from b and 1.4 at 55° from c). The plasmon is given for light polarised in the direction in which the crystal conducts best. That polarisation's ε₁ first rises through zero at 0.11 eV, but with an ε₂ of 128 that is too damped to count as a plasmon. The lowest zero that is sharp, or has little loss, is the plasmon at 13.85 eV.", "Up to 8 eV, the mean ε₂ of the transitions between bands has local peaks of 141 at 0.5 eV, 28 at 1.6 eV, 24 at 3.3 eV and 6.0 at 7.2 eV. For light polarised in the direction in which the crystal conducts best, the ε₂ of the transitions between bands is already over 1 at 0.3 eV, the lowest energy that is looked at, so no onset is given. A clear window, in which it stays under 1 just above the plasmon, is looked for only where the plasmon lies under 5 eV.", "Between 0.5 and 5 eV, a small sphere of it in water absorbs with its most prominent peak at 1.14 eV, where its cross-section for each volume is 7.2 μm² per μm³ and ε is 0.98 + 15i. By 5 eV that cross-section has risen further, to 74. The sphere's plasmon needs ε₁ near −3.5 and a small ε₂.", "From 6.94 eV to 7.14 eV, ε₁ is negative for one polarisation and positive for another. But to count as hyperbolic it has to be larger in size than ε₂ in both, and no such range is 0.05 eV wide. Within that stretch it comes nearest at 7.08 eV, where ε is −0.19 + 5.7i at 35° from c and 0.21 + 5.7i at 55° from a."]}, "run_times": {"this_property": ["r²SCAN single point with independent-particle optics (8 atoms, 2,048 k-points, 128 bands, k·p interpolation between the k-points, spin-polarised): 2.9 min on 16 vCPUs (Intel Xeon)."]}}